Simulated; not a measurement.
{"title": "On CoCl₂(10-14), one Co atom takes 1 CH₃CN", "sort": "ligand addition", "process": "A model of a step in thermal atomic layer etching. Materials and reagents are varied systematically, so this pair needn't be a known or workable etch.", "surface": "CoCl₂(10-14). The reacting atom is one of the top Co atoms, chosen for its low coordination. It starts with 5 Cl as neighbours, of which no Cl is terminal.", "notation": "Each energy is that of its equation's right side less the left, so it's negative where energy is released. What isn't in square brackets is a gas.", "series": [{"series": "On chlorides, heavier halides and chlorinated surfaces, a metal atom takes 1 CH₃CN", "what_changes": "the surface", "here": "CoCl₂(10-14)"}, {"series": "On the (10-14) face of a dichloride of the CdCl₂ type, a metal atom takes 1 CH₃CN", "what_changes": "the compound", "here": "CoCl₂"}, {"series": "On CoCl₂(10-14), one Co atom takes 1 of a neutral base", "what_changes": "the ligand", "here": "CH₃CN"}, {"series": "On CoCl₂(10-14), one Co atom takes one CH₃CN after another", "what_changes": "their number", "here": 1}], "method": {"slab": "The slab was cut from the crystal, at r²SCAN+rVV10's lattice, as a stoichiometric and nonpolar one whose ending the learned potential PET-MAD chose. Both its sides were relaxed in r²SCAN+rVV10 before its lowest atoms were held. Its ions start in high spin, all parallel. The searches for lower electronic states keep that order, and no Hubbard U is used. For this record DFT relaxed all but the 18 held atoms of the slab's 72 (Co₂₄Cl₄₈), in a periodic cell of 12.70 by 12.70 Å at 67° (1.49 nm²) that is 27.5 Å high.", "dft": "Plane-wave PAW DFT in our DFT code, with a cutoff of 570 eV (around which the plane waves fade out), the Γ point alone, Gaussian smearing of 0.02 eV and a dipole correction. Each gas is one molecule in a box, at the same cutoff. Structures were converged on r²SCAN+rVV10's own forces, to 0.03 eV/Å unless a doubt says otherwise, by our optimiser, in which a learned potential only chooses the next point. Each energy is then a single point with a search for lower electronic states, magnetic ones included. The values in HSE06-D3(BJ), rev-vdW-DF2, RPBE and ωB97M-V are such single points on r²SCAN+rVV10's structures, and not those methods' own minima or saddles. RPBE has no dispersion term, so can put a state that dispersion binds, as it does a large adsorbed molecule, far too high.", "search": "Each changed surface was searched with the potential PET-MAD-S 1.6, learned from r²SCAN without spin, with D3(BJ) added, in 144 to 480 relaxations from random starts, short hot dynamics, ligands placed anew and hops of anions. That potential was shown Mg in place of Co, and Zn for the reacting atom. The lowest forms were then annealed and ranked again by a second learned potential, for further starts. Only forms in which every ligand is whole and bonded to the reacting atom, and no other metal atom has moved by over 1.6 Å, were counted. Those counts include a deeper search, from new starts and with more moves of anions, for the surface without its Co atom and 2 Cl. The vacancy was also searched without the limit on moves, which gained 0.1 eV at most. Molecules' shapes and spins were searched with the learned potential OrbMol-v2. DFT relaxed the lowest one or few of each, and its own lowest is given. A lower form may exist.", "crystal": "The bulk crystal is CoCl₂ in the space group R-3m, relaxed in r²SCAN+rVV10, with a 7×7×7 mesh of k-points. It starts as a ferromagnet, and its largest moment in μB ends at 2.7 in HSE06-D3(BJ), 2.5 in RPBE, 2.5 in rev-vdW-DF2, 2.6 in r²SCAN+rVV10 and 2.7 in ωB97M-V."}, "known_errors": ["This sort of step hasn't been checked against measurements on surfaces.", "A search with twice the effort and another seed led DFT to a form of one of the changed surfaces over 0.1 eV lower in 11 of 46 repeated cases (by up to 1.33 eV). Those repeats were made without any deeper search. On halides, slabs with 1.5 to 2.1 times the atoms changed 12 cases' energies by 0.076 eV on average (2.1% of their mean size), and by at most 0.22. VASP, on the same structures and where it found the same total moments, changed 26 cases' energies by 0.035 eV on average (1.3% of their mean size), and by at most 0.18. A finer k-mesh changed 24 cases' energies by 0.007 eV on average (0.2% of their mean size), and by at most 0.08.", "With two or more ligands on the atom, one search alone can miss a far lower form. ", "Molecules and crystals passed our check of the changes between like cases, against measured or tabulated enthalpies, which include the vibrations that these energies lack. r²SCAN+rVV10's mean errors, with their shares of the enthalpies' mean size, were 0.17 eV (5%) for 19 sublimations of halides, 0.10 eV (9%) for 13 gaseous dimers and adducts, 0.31 eV (33%) for 9 gas reactions that each exchange two to four F for Cl (half of it from InF₃ alone) and 0.33 eV (35%) for 4 reactions that form gaseous acetylacetonates. In the first two groups its values mostly lie above the enthalpies. On r²SCAN+rVV10's structures the four shares were 4, 8, 50 and 52% in HSE06-D3(BJ); 11, 10, 39 and 46% in rev-vdW-DF2; 43, 42, 41 and 53% in RPBE; 4, 5, 35 and 24% in ωB97M-V.", "Energies are electronic ones, extrapolated to no smearing, with no zero-point, thermal or entropy terms and no spin–orbit coupling. They hold for this slab and coverage, and the slab's size wasn't varied for this case.", "These are differences between minima. No barrier was calculated, nor any decomposition of the ligands, and each gas is the one written molecule, though some would condense or form larger ones."], "values": [{"quantity": "energy to take up the last ligand", "definition": "[the starting surface] + CH₃CN → [the surface with 1 CH₃CN on its Co atom]", "eV": {"r²SCAN+rVV10": -0.83, "HSE06-D3(BJ)": -0.77, "rev-vdW-DF2": -0.72, "RPBE": -0.27, "ωB97M-V": -0.79}, "agreement": "The 4 methods with dispersion agree on the sign, and span 0.11 eV, or 13% of r²SCAN+rVV10's value. RPBE, without dispersion, has the same sign as r²SCAN+rVV10."}, {"quantity": "energy for the atom to leave with its ligands", "definition": "[the surface with 1 CH₃CN on its Co atom] → [the surface without its Co atom and 2 Cl] + CoCl₂(CH₃CN)", "eV": {"r²SCAN+rVV10": 2.66, "HSE06-D3(BJ)": 2.86, "rev-vdW-DF2": 1.87, "RPBE": 0.43, "ωB97M-V": 3.06}, "agreement": "The 4 methods with dispersion agree on the sign, and span 1.19 eV, or 45% of r²SCAN+rVV10's value. RPBE, without dispersion, has the same sign as r²SCAN+rVV10."}, {"quantity": "energy for the atom to leave as its plain halide", "definition": "[the starting surface] → [the surface without its Co atom and 2 Cl] + CoCl₂", "eV": {"r²SCAN+rVV10": 2.85, "HSE06-D3(BJ)": 3.03, "rev-vdW-DF2": 2.12, "RPBE": 0.88, "ωB97M-V": 3.11}, "agreement": "The 4 methods with dispersion agree on the sign, and span 0.99 eV, or 35% of r²SCAN+rVV10's value. RPBE, without dispersion, has the same sign as r²SCAN+rVV10."}, {"quantity": "energy of the whole removal from this site", "definition": "[the starting surface] + CH₃CN → [the surface without its Co atom and 2 Cl] + CoCl₂(CH₃CN)", "eV": {"r²SCAN+rVV10": 1.83, "HSE06-D3(BJ)": 2.1, "rev-vdW-DF2": 1.15, "RPBE": 0.16, "ωB97M-V": 2.27}, "agreement": "The 4 methods with dispersion agree on the sign, and span 1.12 eV, or 61% of r²SCAN+rVV10's value. RPBE, without dispersion, has the same sign as r²SCAN+rVV10."}, {"quantity": "energy of the whole removal from the bulk crystal", "definition": "[one Co atom's share of the bulk crystal] + CH₃CN → CoCl₂(CH₃CN)", "eV": {"r²SCAN+rVV10": 1.29, "HSE06-D3(BJ)": 1.42, "rev-vdW-DF2": 0.91, "RPBE": 0.05, "ωB97M-V": 1.54}, "agreement": "The 4 methods with dispersion agree on the sign, and span 0.63 eV, or 49% of r²SCAN+rVV10's value. RPBE, without dispersion, has the same sign as r²SCAN+rVV10."}], "notes": ["HSE06-D3(BJ)'s values are less sure, since the program warned of the starting surface, the surface with 1 CH₃CN on its Co atom and the surface without its Co atom and 2 Cl (dispersion reference change).", "D3's coefficients for Co switch near these structures, by a step of about 0.05 eV for each such atom, so HSE06-D3(BJ)'s values, and any that build on them, are less sure."], "states": {"about": "All of these are r²SCAN+rVV10's, unless a key names another method. An atom's number is its place in the cell, and a bonded neighbour is any atom within about 1.3 times the sum of the covalent radii. Atoms' moments are Hirshfeld's. A slab's gap and edges are those of the whole thin slab at its k-points, surface states and underside included, so they aren't the material's own. Where a molecule has no bound empty level, its LUMO is a state of its box. The dipole is the whole cell's, and is positive where its positive end is on top. Numbers differ from state to state. Positions are those of the reacting atom, its ligands and their bonded neighbours, or of the atoms around a vacancy, with the vacuum along +z.", "each": [{"state": "the starting surface", "formula": "Co₂₄Cl₄₈", "bonded_neighbours_Å": {"Co15": "Cl63 2.32, Cl62 2.32, Cl44 2.35, Cl60 2.49, Cl45 2.49"}, "bonds_that_tie_it_to_the_surface_Å": {"Co15": [2.32, 2.32, 2.35, 2.49, 2.49]}, "bader_charges_e": {"Co15": 1.21}, "moments_muB": {"cell": 72.0, "Co15": 2.64, "sizes on the other Co": "2.62 to 2.64"}, "gap_eV": {"r²SCAN+rVV10": 1.56, "HSE06-D3(BJ)": 3.9}, "band_edges_from_the_vacuum_eV": {"r²SCAN+rVV10": {"highest_filled": -6.66, "lowest_empty": -5.1}, "HSE06-D3(BJ)": {"highest_filled": -7.62, "lowest_empty": -3.72}}, "dipole_e_Å": 0.01, "positions_Å": "Co15 14.56 9.95 13.64; Cl44 14.70 9.74 11.30; Cl45 14.06 7.51 13.74; Cl60 17.00 9.46 13.74; Cl62 15.25 12.11 14.14; Cl63 12.31 10.15 14.15"}, {"state": "the surface with 1 CH₃CN on its Co atom", "formula": "Co₂₄C₂H₃NCl₄₈", "other_starts_relaxed_by_dft_lie_higher_by_eV": [0.0, 0.0], "bonded_neighbours_Å": {"Co15": "N73 2.08, Cl63 2.36, Cl62 2.36, Cl44 2.46, Cl45 2.58, Cl60 2.58"}, "bonds_that_tie_it_to_the_surface_Å": {"Co15": [2.36, 2.36, 2.46, 2.58, 2.58]}, "ligands'_bonds_to_metal_atoms_Å": ["CH₃CN: N73–Co15 2.08"], "rise_from_its_starting_place_Å": 0.35, "bader_charges_e": {"Co15": 1.27, "N73": -1.35, "sum over the ligands": 0.06}, "moments_muB": {"cell": 72.0, "Co15": 2.63, "sizes on the other Co": "2.62 to 2.64"}, "gap_eV": {"r²SCAN+rVV10": 1.51, "HSE06-D3(BJ)": 3.89}, "band_edges_from_the_vacuum_eV": {"r²SCAN+rVV10": {"highest_filled": -5.8, "lowest_empty": -4.29}, "HSE06-D3(BJ)": {"highest_filled": -6.79, "lowest_empty": -2.91}}, "dipole_e_Å": 0.68, "positions_Å": "Co15 14.64 9.82 13.98; Cl44 14.72 9.71 11.53; Cl45 13.98 7.34 13.73; Cl60 17.18 9.47 13.74; Cl62 15.30 12.08 14.18; Cl63 12.30 10.09 14.18; N73 15.06 9.20 15.92; C74 15.63 8.35 16.45; C75 16.37 7.25 17.00; H76 17.39 7.28 16.60; H77 16.40 7.31 18.09; H78 15.90 6.31 16.69"}, {"state": "CH₃CN", "formula": "C₂H₃N", "bader_charges_e": {"N1": -1.26}}, {"state": "the surface without its Co atom and 2 Cl", "formula": "Co₂₃Cl₄₆", "other_starts_relaxed_by_dft_lie_higher_by_eV": [0.93], "bonded_neighbours_Å": {"Cl43": "Co7 2.34, Co23 2.34", "Cl59": "Co10 2.22, Co23 2.44", "Cl60": "Co16 2.22, Co7 2.44", "Co23": "Cl43 2.34, Cl53 2.43, Cl59 2.44, Cl56 2.50, Cl50 2.50, Cl48 2.52", "Co7": "Cl43 2.34, Cl53 2.43, Cl60 2.44, Cl45 2.50, Cl32 2.51, Cl30 2.52", "Co10": "Cl59 2.22, Cl58 2.27, Cl57 2.29, Cl56 2.29", "Co16": "Cl60 2.22, Cl61 2.27, Cl47 2.29, Cl45 2.29"}, "moments_muB": {"cell": 69.0, "sizes on the other Co": "2.60 to 2.64"}, "gap_eV": {"r²SCAN+rVV10": 1.39, "HSE06-D3(BJ)": 3.7}, "dipole_e_Å": 0.09, "positions_Å": "Co7 14.15 7.48 11.44; Co10 18.08 11.65 13.58; Co16 11.62 7.37 13.58; Co23 16.99 9.37 11.44; Cl43 14.69 9.75 11.33; Cl59 17.01 9.72 13.85; Cl60 13.81 7.60 13.85"}, {"state": "CoCl₂(CH₃CN)", "formula": "CoC₂H₃NCl₂", "other_starts_relaxed_by_dft_lie_higher_by_eV": [0.0], "bonded_neighbours_Å": {"Co1": "N4 1.95, Cl2 2.11, Cl3 2.13"}, "bader_charges_e": {"Co1": 1.16, "Cl2": -0.6, "Cl3": -0.61, "N4": -1.37}, "moments_muB": {"molecule": 3.0, "Co1": 2.54, "Cl2": 0.21, "Cl3": 0.2}, "homo_lumo_gap_eV": {"r²SCAN+rVV10": 1.57, "HSE06-D3(BJ)": 3.87}, "positions_Å": "Co1 8.15 7.05 10.18; Cl2 9.04 6.13 11.86; Cl3 6.20 7.42 9.41; N4 9.38 7.82 8.87; C5 10.06 8.29 8.07; C6 10.92 8.87 7.08; H7 10.41 9.72 6.61; H8 11.16 8.13 6.31; H9 11.84 9.22 7.54"}, {"state": "CoCl₂", "formula": "CoCl₂", "bonded_neighbours_Å": {"Co1": "Cl2 2.06, Cl3 2.06"}, "bader_charges_e": {"Co1": 1.06, "Cl3": -0.53}, "moments_muB": {"molecule": 3.0, "Co1": 2.58, "Cl2": 0.21, "Cl3": 0.21}}]}, "run_times": ["r²SCAN+rVV10 relaxation in our DFT code, with the learned potential PET-MAD choosing the steps, 8 runs (69 to 78 atoms): 333 to 1,179 s each on 16 vCPUs (AMD EPYC, Intel Xeon).", "r²SCAN+rVV10 single point in our DFT code, with a search for lower electronic states, 8 runs (69 to 78 atoms): 234 to 674 s each on 16 vCPUs (AMD EPYC, Intel Xeon).", "search for low forms with the learned potential PET-MAD and D3(BJ), 5 runs (69 to 78 atoms): 619 to 1,533 s each on 16 vCPUs (AMD EPYC, Intel Xeon).", "search for low forms with the learned potential PET-MAD and D3(BJ) (72 atoms): 906 s on 32 vCPUs (Intel Xeon).", "rev-vdW-DF2 single point in our DFT code, with a search for lower electronic states, 4 runs (69 to 78 atoms): 100 to 218 s each on 16 vCPUs (AMD EPYC).", "RPBE single point in our DFT code, with a search for lower electronic states, 4 runs (69 to 78 atoms): 73 to 152 s each on 16 vCPUs (AMD EPYC).", "HSE06-D3(BJ) single point in our DFT code, with a search for lower electronic states, 2 runs (69 to 72 atoms): 38 to 58 s each on one H100.", "ωB97M-V single point in our DFT code, with a search for lower electronic states, 3 runs (69 to 72 atoms): 124 to 126 s each on one H200.", "anneals by molecular dynamics, and relaxations with a learned potential, and not DFT, 3 runs (69 to 78 atoms): 107 to 155 s each on one shared H100.", "HSE06-D3(BJ) single point in our DFT code, with a search for lower electronic states (78 atoms): 1,477 s on 16 vCPUs (AMD EPYC).", "a run of our DFT code that needed more memory (78 atoms): 3,086 s on 16 vCPUs (Intel Xeon 6975P-C).", "ωB97M-V single point in our DFT code, with a search for lower electronic states (78 atoms): 135 s on one H100.", "search for a molecule's low forms with the learned potential OrbMol-v2, 3 runs (3 to 9 atoms): 11 to 24 s each on 8 vCPUs (AMD EPYC).", "r²SCAN+rVV10 relaxation of a molecule in our DFT code, with the learned potential OrbMol-v2 choosing the steps, 4 runs (3 to 9 atoms): 18 to 454 s each on 16 vCPUs (AMD EPYC, Intel Xeon).", "r²SCAN+rVV10 single point of a molecule in our DFT code, with a search for lower electronic states, 2 runs (3 to 6 atoms): 62 to 79 s each on 8 vCPUs (AMD EPYC, Intel Xeon).", "rev-vdW-DF2 single point of a molecule in our DFT code, with a search for lower electronic states, 2 runs (3 to 6 atoms): 24 to 40 s each on 8 vCPUs (AMD EPYC).", "RPBE single point of a molecule in our DFT code, with a search for lower electronic states, 2 runs (3 to 6 atoms): 12 to 25 s each on 8 vCPUs (AMD EPYC).", "HSE06-D3(BJ) single point of a molecule in our DFT code, with a search for lower electronic states (6 atoms): 26 s on 8 vCPUs (AMD EPYC).", "a run of our DFT code that needed more memory (6 atoms): 226 s on 8 vCPUs (Intel Xeon).", "ωB97M-V single point of a molecule in our DFT code, with a search for lower electronic states, 2 runs (6 to 9 atoms): 77 to 988 s each on 16 vCPUs (AMD EPYC, Intel Xeon).", "r²SCAN+rVV10 single point of a molecule in our DFT code, with a search for lower electronic states, 2 runs (9 atoms): 113 to 193 s each on 16 vCPUs (AMD EPYC, AMD EPYC 9R45).", "rev-vdW-DF2 single point of a molecule in our DFT code, with a search for lower electronic states (9 atoms): 120 s on 16 vCPUs (Intel Xeon).", "RPBE single point of a molecule in our DFT code, with a search for lower electronic states (9 atoms): 37 s on 16 vCPUs (Intel Xeon).", "HSE06-D3(BJ) single point of a molecule in our DFT code, with a search for lower electronic states (9 atoms): 114 s on 16 vCPUs (AMD EPYC).", "HSE06-D3(BJ) single point of a molecule in our DFT code, with a search for lower electronic states (3 atoms): 17 s on one H200.", "ωB97M-V single point of a molecule in our DFT code, with a search for lower electronic states (3 atoms): 27 s on one H200.", "HSE06-D3(BJ) single point in our DFT code, with a search for lower electronic states (69 atoms): 52 s on one H200.", "r²SCAN+rVV10 single point of the bulk crystal in our DFT code, with a search for lower electronic states (3 atoms): 8 s on 16 vCPUs (AMD EPYC).", "rev-vdW-DF2 single point of the bulk crystal in our DFT code, with a search for lower electronic states (3 atoms): 6 s on 16 vCPUs (AMD EPYC).", "RPBE single point of the bulk crystal in our DFT code, with a search for lower electronic states (3 atoms): 6 s on 16 vCPUs (AMD EPYC).", "HSE06-D3(BJ) single point of the bulk crystal in our DFT code, with a search for lower electronic states (3 atoms): 100 s on 16 vCPUs (AMD EPYC).", "ωB97M-V single point of the bulk crystal in our DFT code, with a search for lower electronic states (3 atoms): 30 s on one H200."]}